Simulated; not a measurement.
{"formula": "Sc2HfNi4Si4", "space_group": "Immm", "property": "relaxed structure and formation energy", "method": {"name": "r²SCAN", "program": "dft", "known_error": "On alloys and other crystals with few anions or none in our tests, it missed measured formation enthalpies by 0.05 eV per atom and volumes by 1.5% on average. Its competing phases and elements may have used any of our builds. Put on one zero, their energies agreed within 0.13 meV per atom in nine of ten, but about one magnetic run in fifty ended in another state."}, "notes": ["A learned potential took the relaxation's first steps, and DFT finished it. No distortion of lower symmetry was looked for, except any that an order of spins or orbitals brings, so the crystal may be unstable against one.", "The values with spin–orbit coupling rest on a further run, with no atom moved. All the others leave it out.", "The hull is built from a list of measured and predicted phases of these elements, in the same method. Most of those were relaxed by a learned potential and then loosely by DFT, which in a few left the potential's cell as it was.", "In our tests the cohesive energies of 22 transition metals missed by 0.4 eV per atom on average, and a compound carries its elements' errors in proportion.", "The states at the Fermi level are averaged over about 0.1 eV.", "A label such as Si1 counts that element's sites, in the structure's order.", "Our list of phases has no other structure of this formula, so none was compared."], "structure": {"cell": {"a": 3.816, "b": 6.388, "c": 12.574}, "sites": [["Sc", "4i", 0, 0, 0.3739], ["Hf", "2b", 0, 0.5, 0.5], ["Ni", "8l", 0, 0.1966, 0.1771], ["Si", "4g", 0, 0.3049, 0], ["Si", "4j", 0.5, 0, 0.2181]], "relaxed_in": "r²SCAN", "before_relaxation": {"source": "a calculated one from the Open Quantum Materials Database", "space_group": "Immm", "cell": {"a": 3.833, "b": 6.415, "c": 12.629}, "sites": [["Sc", "4i", 0, 0, 0.3742], ["Hf", "2b", 0, 0.5, 0.5], ["Ni", "8l", 0, 0.1968, 0.1762], ["Si", "4g", 0, 0.3058, 0], ["Si", "4j", 0.5, 0, 0.2179]]}}, "values": {"formation_energy_eV_per_atom": -0.855, "energy_above_hull_meV_per_atom": 15, "cohesive_energy_eV_per_atom": 5.55, "band_gap_eV": 0.0, "states_at_fermi_level_per_eV_per_atom": 0.59, "unenhanced_sommerfeld_coefficient_mJ_per_K2_per_mol_of_atoms": 1.38, "density_g_per_cm3": 6.67, "volume_Å3_per_atom": 13.93, "magnetic_order": "none", "formation_energy_with_spin_orbit_eV_per_atom": -0.853, "band_gap_with_spin_orbit_eV": 0.0, "states_at_fermi_level_with_spin_orbit_per_eV_per_atom": 0.58, "dimensions_of_bonding": 3, "is_polar": false, "nearest_neighbours_Å": {"Ni–Si": 2.33, "Hf–Si": 2.73, "Sc–Si": 2.73}, "neighbours": {"Sc": "6 Si (2 at 2.73 and 4 at 2.78 Å), 6 Ni (2 at 2.77 and 4 at 2.79 Å), 1 Sc at 3.17 Å and 2 Hf at 3.57 Å [2 more Si at 3.40 Å]", "Hf": "6 Si (4 at 2.73 and 2 at 2.74 Å), 8 Ni at 3.19 Å and 4 Sc at 3.57 Å", "Ni": "4 Si (1 at 2.33 and 3 at 2.34 Å), 3 Ni (1 at 2.51 and 2 at 2.73 Å), 3 Sc (1 at 2.77 and 2 at 2.79 Å) and 2 Hf at 3.19 Å", "Si1": "2 Ni at 2.33 Å, 1 Si at 2.49 Å, 2 Hf at 2.73 Å and 4 Sc at 2.78 Å", "Si2": "6 Ni at 2.34 Å, 2 Sc at 2.73 Å and 1 Hf at 2.74 Å"}, "shortest_distances_of_other_pairs_Å": {"Hf–Hf": 3.82}, "lowest_mixture_of_other_formulas": [{"formula": "Sc3Ni4Si4", "space_group": "Immm", "share_of_atoms": 0.5, "formation_energy_eV_per_atom": -0.863, "structure_is_from": "the Materials Project"}, {"formula": "ScHf2Ni4Si4", "space_group": "Immm", "share_of_atoms": 0.5, "formation_energy_eV_per_atom": -0.876, "structure_is_from": "OQMD"}], "energy_above_that_mixture_meV_per_atom": 15}, "notes_on_the_results": {"notes": ["The formation energy is relative to hcp Sc (ferromagnetic in r²SCAN, unlike the real metal; the moments lower that metal by about 40 meV per Sc atom), hcp Hf, ferromagnetic fcc Ni and diamond Si.", "The relaxed crystal is itself among the listed phases, one from OQMD.", "No lower state came from starting with parallel or opposed spins."]}, "run_times": {"relaxation_and_ground_state": ["The learned potential PET-OMat, first guess at the structure, which DFT may not use (11 atoms): 9 s on 4 vCPUs (AMD EPYC).", "r²SCAN single point, 8 runs (11 atoms): from 10 s (192 k-points, light settings) to 27 s (192 k-points, spin-polarised, light settings) on 4 vCPUs (AMD EPYC), summing to 2.6 min.", "r²SCAN single point, 3 runs (spin-polarised, light settings): from 10 s (11 atoms, 192 k-points) to 19 s (22 atoms, 96 k-points) on 16 vCPUs (AMD EPYC), summing to 47 s.", "r²SCAN relaxation (11 atoms, 240 k-points, 5 steps): 9 s on 16 vCPUs (AMD EPYC).", "r²SCAN single point with band energies (11 atoms, 288 k-points, bands at 249 k-points): 13 s on 16 vCPUs (AMD EPYC).", "r²SCAN single point with density of states (11 atoms, 135 k-points, 1,080-point k-mesh for the density of states): 10 s on 16 vCPUs (AMD EPYC).", "r²SCAN+SOC single point with density of states (11 atoms, 135 k-points, 1,080-point k-mesh for the density of states): 25 s on 16 vCPUs (AMD EPYC).", "Together these used 39 vCPU-minutes."]}}